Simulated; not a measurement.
{"formula": "Na3TiF8", "space_group": "Cmcm", "property": "Bader charges", "method": {"name": "r²SCAN, with Bader's analysis of the density", "program": "our DFT code", "known_error": "In our tests on over 100 crystals, our DFT code's and VASP's mean charges of an element differed by 0.01 e in the median, and by about 0.3 e at most, in perchlorates, where our DFT code's match a calculation with all the electrons."}, "notes": ["Sites are numbered by element in the order of the structure's list, and are given only where an element's atoms differ by 0.05 e or more.", "A Bader charge is not an oxidation state: in a salt it's usually smaller, and in an alloy it also counts how the atoms share the space.", "Our own script averages the atoms' charges, and gives any maximum of the density on a bond between two like atoms of a non-metal or metalloid to those atoms.", "The remaining notes are on the crystal's structure and ground state.", "Where the moments lie on non-metals, the gap in r²SCAN can be far narrower than a hybrid functional's.", "r²SCAN can choose the wrong magnetic order, or give one to a crystal that really has none."], "caution": "The crystal's structure or ground state is in some doubt; see the notes after the results.", "values": {"mean_charges_e": {"Na": 0.92, "Ti": 2.55, "F": -0.66}, "charges_of_unlike_sites_e": {"F1": -0.45, "F2": -0.74, "F3": -0.72, "F4": -0.74}, "mean_basin_volumes_Å3": {"Na": 8.6, "Ti": 6.4, "F": 15.9}}, "structure": {"cell": {"a": 7.155, "b": 13.709, "c": 6.513}, "sites": [["Na", "4c", 0, 0.1766, 0.25], ["Na", "8g", 0.2488, 0.906, 0.25], ["Ti", "4c", 0, 0.654, 0.25], ["F", "8f", 0, 0.0708, 0.528], ["F", "8f", 0, 0.3453, 0.0396], ["F", "8g", 0.1847, 0.5599, 0.25], ["F", "8g", 0.1904, 0.748, 0.25]], "relaxed_in": "r²SCAN", "starting_structure": "a calculated one from the Alexandria database"}, "ground_state": {"method": "r²SCAN", "program": "our DFT code", "energy_above_hull_meV_per_atom": 26, "magnetic_order": "antiferromagnetic", "kind_of_order_is_decided_in_this_method": false}, "notes_on_the_results": {"notes": ["The remaining notes are on the crystal's structure and ground state.", "Learned potentials relaxed some other structures of this formula and put them higher, and DFT didn't calculate them, so one may still be lower.", "The magnetic order is undecided, since the lowest states are too close to rank with confidence.", "The gap depends on the order: in r²SCAN and on the same k-points, another state, with a net moment of 1.0 μB per formula unit, has a gap that is 0.28 eV narrower."]}, "run_times": {"this_property": ["Our DFT code, r²SCAN single point with Bader charges (24 atoms, 128 k-points, spin-polarised): 34 s on 16 vCPUs (Intel Xeon)."]}}